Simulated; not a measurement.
{"step": "Si–H + H′₂ → Si–H′ + HH′", "site": "a dangling bond on Si, backed by two Si and one O", "place": "0.6 Å into the Si from interface 2, the lower (001) face of Si under HfO₂", "stack": "HfO₂ on Si(001)", "series": ["a molecule that takes the H off one passivated site (at H122, a dangling bond on Si, backed by two Si and one O) in a stack of HfO₂ on Si(001), by the molecule", "the step X–H + H′₂ → X–H′ + HH′ (X is the site's own atom), at the dangling bonds in a stack of HfO₂ on Si(001)"], "model": "The clean cell has 237 atoms and is 10.9 × 10.9 Å in the plane. It repeats 17 Å of Si and 14 Å of amorphous HfO₂, with no vacuum. The cell is a periodic stack of 17 Å of Si(001), at its own r²SCAN lattice in the plane, and 14 Å of amorphous HfO₂, of about 10.0 g/cm³. The channel's two faces have 24 Si–O and 4 Si–H bonds, and 2 Si–Si between their own atoms. The film has just enough oxygen to close every shell. The learned potentials NEP89 and PET-MAD melted the film and cooled it over about 160 ps, with restraints that kept the faces' chosen bonds, the layers and a small dipole, and kept it from crystallising. It was chosen from several such quenches for a clean gap and a weak field in the channel, in r²SCAN. r²SCAN made and undid 24 defects in it, to let it settle, and relaxed its atoms and its period. A real interface has many local structures, and this is only one model.", "method": "Plane-wave PAW DFT in our DFT code, with waves that fade out about a cutoff of 510 eV and end at 561, the one k-point (¼, ¼, ¼) and 0.01 eV of Gaussian smearing. A model of springs sketched routes for this step, with its possible partners and the sides from which they meet. A learned potential followed those, and proposed 2 routes. The meta-GGA r²SCAN took a single point at each one's top, and relaxed the ends of each, with all atoms free in a fixed lattice. It ran a climbing-image nudged elastic band of five inner images on 1 of them. The screened hybrid HSE06 then relaxed that route's ends and band again. The values in the double range-separated hybrid HISS are single points on HSE06's structures. The values in r²SCAN+rVV10 and the GGA RPBE are single points on r²SCAN's structures. The periodic images of each stage's fitted dipole are removed by this study's own model of layered dielectrics. Every functional's start, top and end were solved with a search for lower electronic states. This is one step at one site of one model, and another mechanism can be lower. The energies have no vibrations, tunnelling or temperature.", "known_errors": "Against 10 measured activation energies of H₂'s reaction with dangling bonds and of the H's loss, with zero-point terms, HSE06 was 0.35 eV off on average (16% of their size). That missed our marks, but beat predicting no change between like cases. The others' mean misses were: HISS 0.36 eV (17%), r²SCAN 0.39 eV (18%). At the Si and Ge of a channel, its barriers counted from H₂ in the gas were on average 0.33 eV too low (21%), and its energies to free an H atom 0.48 eV too high (18%). Some of the measured barriers count from H₂ dissolved in the oxide, which could move that first error by 0.1 eV (6%) either way. Those are all in Si, SiGe, SiC or SiO₂, and no other material's, passivant's or step's energy was checked. In 162 cases drawn at random, a wider search from another seed found a top over 0.1 eV lower in r²SCAN for 11, by up to 1.05 eV (65% of its barrier). In 124 cases, VASP's r²SCAN barrier on the same structures differed by 0.01 eV on average (0.9%).", "notes": ["In r²SCAN another route's start, with the reactants placed otherwise, lies 0.24 eV under this one's, so the barrier from there is that much higher.", "In r²SCAN another route's end, with the products placed otherwise, lies 0.56 eV under this one's, so the barrier from there is that much higher.", "The two paths differ in whether O123–Hf211 changes, so some of the functionals' spread may come from that."], "conventions": "The reaction energy is the end's less the start's. Each is this route's own local minimum, with the reactants or the products side by side, and their lowest form can lie well under it. Atoms keep their numbers in the clean stack, but for added ones and the site's own H, which follow those, and z runs across the layers. Each near atom is given in one periodic image, so a bond may cross the cell's edge. An IAO charge is an atom's charge in our DFT code's intrinsic atomic orbitals.", "bonds_in_HSE06": {"broken": ["Si4–H238", "O123–Hf211", "H239–H240"], "formed": ["Si4–H239", "Hf179–H240", "O197–Hf215", "H238–H240"]}, "barrier_eV": {"HSE06": 1.69, "HISS": 1.84, "r²SCAN": 1.66, "r²SCAN+rVV10": 1.65, "RPBE": 1.62}, "reverse_barrier_eV": {"HSE06": 1.39, "HISS": 1.59, "r²SCAN": 1.34, "r²SCAN+rVV10": 1.32, "RPBE": 1.17}, "reaction_energy_eV": {"HSE06": 0.3, "HISS": 0.25, "r²SCAN": 0.32, "r²SCAN+rVV10": 0.33, "RPBE": 0.45}, "eV over the neutral passivated site alone and H₂ in the gas": {"start": {"HSE06": 0.51, "HISS": 0.49, "r²SCAN": 0.5, "r²SCAN+rVV10": 0.39, "RPBE": 0.78}, "top": {"HSE06": 2.2, "HISS": 2.33, "r²SCAN": 2.15, "r²SCAN+rVV10": 2.05, "RPBE": 2.4}, "end": {"HSE06": 0.82, "HISS": 0.74, "r²SCAN": 0.81, "r²SCAN+rVV10": 0.72, "RPBE": 1.23}}, "agreement_of_the_functionals": {"spread_of_the_barrier": "0.22 eV, or 13% of HSE06's barrier", "all_give_the_reaction_energy_one_sign": true}, "paths": {"HSE06": {"distance_along_it_angstrom": [0.0, 1.38, 2.5, 2.9, 4.26, 5.22, 5.32], "uncorrected_energy_eV": [0.0, 1.7, 0.88, 0.72, 0.44, 0.32, 0.32], "lengths_angstrom": {"Si4–H238": [1.48, 1.7, 2.45, 2.58, 2.82, 3.28, 3.29], "Si4–H239": [2.45, 1.71, 1.51, 1.5, 1.47, 1.47, 1.47], "O123–Hf211": [2.52, 2.54, 2.59, 2.62, 2.9, 2.98, 3.0], "Hf179–H240": [4.04, 3.34, 2.55, 2.31, 2.21, 2.26, 2.26], "O197–Hf215": [3.34, 3.32, 3.27, 3.23, 2.95, 2.82, 2.82], "H238–H240": [1.89, 0.94, 0.75, 0.75, 0.75, 0.76, 0.76], "H239–H240": [0.75, 1.22, 1.74, 1.78, 1.95, 1.8, 1.79]}}, "r²SCAN": {"distance_along_it_angstrom": [0.0, 0.82, 1.55, 2.59, 3.75, 4.48, 5.44], "uncorrected_energy_eV": [0.0, 0.35, 1.66, 0.9, 0.56, 0.44, 0.32], "lengths_angstrom": {"Si4–H238": [1.48, 1.48, 1.7, 2.42, 2.69, 2.79, 3.31], "Si4–H239": [2.47, 2.12, 1.71, 1.51, 1.48, 1.47, 1.47], "Hf179–H240": [3.95, 3.66, 3.29, 2.56, 2.18, 2.19, 2.25], "O197–Hf215": [3.37, 3.33, 3.33, 3.28, 3.07, 2.91, 2.82], "H238–H240": [1.91, 1.57, 0.94, 0.75, 0.75, 0.75, 0.76], "H239–H240": [0.75, 0.77, 1.21, 1.72, 1.9, 2.02, 1.76]}}}, "hydrogen's_vibrations_in_r²SCAN": {"moving_atoms_with_all_others_held": ["H238", "H239", "H240"], "harmonic_modes_per_cm": {"start": [195, 298, 323, 527, 591, 646, 1002, 2194, 4257], "top": ["1114i", 319, 618, 637, 1100, 1109, 1465, 1855, 2184], "end": [454, 538, 586, 632, 698, 807, 1001, 2295, 4064]}, "zero_point_energy_to_add_eV": {"barrier": {"H": -0.046, "D": -0.033}, "reverse_barrier": {"H": -0.111, "D": -0.078}, "reaction_energy": {"H": 0.064, "D": 0.046}}}, "rates": {"about": "Estimates as (kT/h) exp(−barrier/kT), with any zero-point term above, and with no entropy or tunnelling. They are for atoms that already lie as at that end, so the supply of a reactant isn't in them. A barrier under 0.15 eV has none, nor has a path with no top between its ends, or an end that is held or that lies over a dip. The isotope ratio is from the harmonic partition functions of the modes above. An error of 0.1 eV is a factor of 18 at 125 °C, and of 6 at 400 °C.", "forward at 125 °C": {"log10_per_second": {"HSE06": -7.9, "HISS": -9.8, "r²SCAN": -7.5, "r²SCAN+rVV10": -7.4, "RPBE": -7.0}, "spread_in_decades": 2.8, "rate_over_that_with_D_for_every_moving_H": 2.6}, "forward at 400 °C": {"log10_per_second": {"HSE06": 0.8, "HISS": -0.3, "r²SCAN": 1.1, "r²SCAN+rVV10": 1.1, "RPBE": 1.4}, "spread_in_decades": 1.7, "rate_over_that_with_D_for_every_moving_H": 2.2}, "reverse at 125 °C": {"log10_per_second": {"HSE06": -3.3, "HISS": -5.8, "r²SCAN": -2.6, "r²SCAN+rVV10": -2.4, "RPBE": -0.5}, "spread_in_decades": 5.3, "rate_over_that_with_D_for_every_moving_H": 3.2}, "reverse at 400 °C": {"log10_per_second": {"HSE06": 3.6, "HISS": 2.1, "r²SCAN": 3.9, "r²SCAN+rVV10": 4.1, "RPBE": 5.2}, "spread_in_decades": 3.1, "rate_over_that_with_D_for_every_moving_H": 2.3}}, "electrons_in_HSE06": {"gap of Si, eV": 1.13, "start": {"iao_charges": {"H238": -0.14, "H239": -0.02, "H240": 0.05, "Si4": 0.69}}, "top": {"iao_charges": {"H238": -0.06, "H239": -0.23, "H240": 0.15, "Si4": 0.72}}, "end": {"iao_charges": {"H238": 0.07, "H239": -0.13, "H240": -0.02, "Si4": 0.68}}}, "ends_in_HSE06": {"start": [{"atom": "H238", "bonds_angstrom": {"Si4": 1.477}}, {"atom": "H239", "bonds_angstrom": {"H240": 0.752}}, {"atom": "H240", "bonds_angstrom": {"H239": 0.752}}, {"atom": "Si4", "bonds_angstrom": {"H238": 1.477, "O117": 1.626, "Si11": 2.331, "Si12": 2.339}, "bond_angles_degrees": [102.4, 104.8, 105.8, 113.0, 114.6, 114.7]}], "end": [{"atom": "H238", "bonds_angstrom": {"H240": 0.76}}, {"atom": "H239", "bonds_angstrom": {"Si4": 1.468}}, {"atom": "H240", "bonds_angstrom": {"H238": 0.76, "Hf179": 2.255}, "bond_angles_degrees": [87.6]}, {"atom": "Si4", "bonds_angstrom": {"H239": 1.468, "O117": 1.637, "Si11": 2.306, "Si12": 2.32}, "bond_angles_degrees": [103.3, 105.7, 107.1, 109.7, 111.0, 119.8]}]}, "near_atoms_in_HSE06_angstrom": {"start": {"H240": [0.82, -0.57, 0.51], "H238": [-0.5, 0.44, -0.39], "H239": [0.73, -0.74, 1.24], "Si4": [-0.98, 0.97, 0.9], "O117": [-2.06, 2.12, 0.5], "O181": [1.44, 1.69, -2.11], "O134": [-1.72, -1.41, -2.19], "O197": [0.75, -1.48, -2.64], "O125": [2.51, -1.99, -0.55], "O202": [-1.3, 1.7, -2.4], "Si12": [0.61, 2.18, 2.12], "Si11": [-2.15, -0.56, 2.21], "Hf179": [-0.59, -0.11, -3.24], "Si7": [2.58, -2.4, 1.02], "Hf143": [-0.42, -3.15, -2.21], "Si10": [0.7, -3.24, 2.21], "Si15": [3.4, -0.54, 2.17], "Si20": [-0.71, -1.88, 3.52], "Hf211": [0.19, 3.16, -2.59], "Si23": [1.97, 0.81, 3.48], "Hf147": [2.93, -1.9, -2.48], "Hf153": [3.42, 1.71, -2.18], "Si1": [-3.22, 3.25, 0.68], "O123": [1.55, 4.12, -0.7], "O204": [3.18, -0.04, -3.24], "Si28": [0.6, -0.51, 4.88], "O183": [0.73, 0.06, -4.87], "Si18": [-0.76, 3.59, 3.43], "Si19": [-3.56, 0.84, 3.45], "Hf215": [1.46, -3.76, -4.98]}, "top, those over 0.1 Å from the start": {"H240": [0.0, 0.0, 0.0], "H238": [-0.56, 0.55, -0.52], "H239": [0.37, -0.36, 1.1], "Si4": [-0.84, 0.86, 1.12], "O117": [-1.92, 2.01, 0.61], "Si12": [0.67, 2.24, 2.18], "Si7": [2.51, -2.33, 1.01], "Si1": [-3.11, 3.13, 0.71]}, "end, those over 0.1 Å from the start": {"H240": [0.62, -0.29, -1.42], "H238": [0.85, 0.41, -1.61], "H239": [-0.31, 0.19, 0.03], "Si4": [-0.93, 0.97, 1.11], "O117": [-1.96, 2.07, 0.47], "O181": [1.64, 1.97, -1.98], "O134": [-1.69, -1.52, -2.17], "O197": [0.72, -1.78, -3.02], "O125": [2.35, -1.92, -0.6], "O202": [-1.22, 1.59, -2.46], "Si12": [0.65, 2.28, 2.2], "Si11": [-2.2, -0.53, 2.31], "Hf179": [-0.62, -0.27, -3.31], "Si7": [2.5, -2.31, 0.97], "Hf143": [-0.47, -3.29, -2.2], "Hf211": [0.18, 3.1, -2.74], "Hf153": [3.57, 1.7, -2.23], "Si1": [-3.14, 3.18, 0.68], "O123": [1.77, 4.33, -0.52], "O204": [3.08, -0.06, -3.23], "Hf215": [1.38, -3.79, -4.89]}}, "run_times": ["r²SCAN relaxation in our DFT code (237 atoms): 120 s on 16 vCPUs (AMD EPYC).", "r²SCAN single point with a search for lower states in our DFT code, 4 runs (237 to 239 atoms): 243 to 487 s each on 16 vCPUs (AMD EPYC).", "sketches of the reaction's routes from a model of springs: 3 s on 2 vCPUs (AMD EPYC).", "searches for saddles and their ends with a learned potential, and not DFT (239 atoms): 38 s on one shared H100.", "r²SCAN single point in our DFT code, 2 runs (239 atoms): 70 to 87 s each on 16 vCPUs (AMD EPYC).", "r²SCAN relaxation of a reaction's end in our DFT code, 4 runs (239 atoms): 145 to 219 s each on 16 vCPUs (AMD EPYC).", "r²SCAN elastic band in our DFT code (239 atoms): 2,267 s on 16 vCPUs (AMD EPYC).", "HSE06 relaxation in our DFT code (237 atoms): 712 s on 16 vCPUs (AMD EPYC).", "HSE06 single point with a search for lower states in our DFT code (237 atoms): 1,194 s on 32 vCPUs (AMD EPYC).", "HSE06 relaxation of a reaction's end in our DFT code, 2 runs (239 atoms): 21 to 23 s each on one H100.", "HSE06 elastic band in our DFT code (239 atoms): 152 s on one H200.", "HSE06 single point with a search for lower states in our DFT code, 2 runs (239 atoms): 59 to 65 s each on one H200.", "HSE06 single point with a search for lower states in our DFT code (239 atoms): 60 s on one H100.", "HISS single point with a search for lower states in our DFT code, 3 runs (239 atoms): 79 to 120 s each on one H200.", "HISS single point with a search for lower states in our DFT code (237 atoms): 1,365 s on 32 vCPUs (AMD EPYC).", "RPBE single point with a search for lower states in our DFT code, 4 runs (237 to 239 atoms): 194 to 220 s each on 16 vCPUs (AMD EPYC).", "r²SCAN+rVV10 single point with a search for lower states in our DFT code, 4 runs (237 to 239 atoms): 233 to 259 s each on 16 vCPUs (AMD EPYC).", "r²SCAN displacements of hydrogen in our DFT code, 3 runs (239 atoms): 838 to 906 s each on 16 vCPUs (AMD EPYC)."]}